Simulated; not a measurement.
{"formula": "Ni14ZnGa", "space_group": "Amm2", "property": "relaxed structure and formation energy", "method": {"name": "r²SCAN", "program": "dft", "known_error": "On magnetic metals in our tests, it missed measured formation enthalpies by 0.08 eV per atom and volumes by 2% on average. Its competing phases and elements may have used any of our builds. Put on one zero, their energies agreed within 0.13 meV per atom in nine of ten, but about one magnetic run in fifty ended in another state."}, "notes": ["A learned potential took the relaxation's first steps, and DFT finished it. No distortion of lower symmetry was looked for, except any that an order of spins or orbitals brings, so the crystal may be unstable against one.", "The hull is built from a list of measured and predicted phases of these elements, in the same method. Most of those were relaxed by a learned potential and then loosely by DFT, which in a few left the potential's cell as it was.", "In our tests the cohesive energies of 22 transition metals missed by 0.4 eV per atom on average, and a compound carries its elements' errors in proportion.", "The states at the Fermi level are averaged over about 0.1 eV.", "A label such as Ni1 counts that element's sites, in the structure's order.", "The formation energy is relative to ferromagnetic fcc Ni, hcp Zn and α-Ga.", "Our list of phases has no other structure of this formula, so none was compared.", "r²SCAN can give a metal moments that are too large, or that the real one lacks, and can choose the wrong order."], "structure": {"cell": {"a": 8.117, "b": 4.999, "c": 8.526}, "sites": [["Ni", "2a", 0, 0, 0.0001], ["Ni", "2a", 0, 0, 0.5002], ["Ni", "4c", 0.2468, 0, 0.1677], ["Ni", "4c", 0.2479, 0, 0.6676], ["Ni", "4d", 0, 0.2497, 0.7496], ["Ni", "4e", 0.5, 0.2497, 0.0868], ["Ni", "8f", 0.2467, 0.2498, 0.9186], ["Zn", "2b", 0.5, 0, 0.3377], ["Ga", "2b", 0.5, 0, 0.838]], "relaxed_in": "r²SCAN", "before_relaxation": {"source": "a calculated one from the Alexandria database", "space_group": "Amm2", "cell": {"a": 8.192, "b": 5.072, "c": 8.613}, "sites": [["Ni", "2a", 0, 0, 0.0001], ["Ni", "2a", 0, 0, 0.5], ["Ni", "4c", 0.2465, 0, 0.1682], ["Ni", "4c", 0.2478, 0, 0.6681], ["Ni", "4d", 0, 0.2495, 0.7501], ["Ni", "4e", 0.5, 0.2496, 0.0898], ["Ni", "8f", 0.2468, 0.2496, 0.9196], ["Zn", "2b", 0.5, 0, 0.3402], ["Ga", "2b", 0.5, 0, 0.8403]]}}, "values": {"formation_energy_eV_per_atom": -0.053, "energy_above_hull_meV_per_atom": 48, "cohesive_energy_eV_per_atom": 4.39, "band_gap_eV": 0.0, "states_at_fermi_level_per_eV_per_atom": 1.03, "unenhanced_sommerfeld_coefficient_mJ_per_K2_per_mol_of_atoms": 2.42, "density_g_per_cm3": 9.19, "volume_Å3_per_atom": 10.81, "magnetic_order": "ferromagnetic", "kind_of_order_is_decided_in_this_method": true, "net_moment_μB_per_formula_unit": 8.5, "dimensions_of_bonding": 3, "is_polar": true, "nearest_neighbours_Å": {"Ni–Ga": 2.46, "Ni–Ni": 2.46, "Ni–Zn": 2.47}, "neighbours": {"Ni1, Ni2 and Ni5": "12 Ni at 2.46 to 2.50 Å [anticuboctahedron]", "Ni3": "11 Ni (5 at 2.46, 2 at 2.48 and 4 at 2.50 Å) and 1 Zn at 2.51 Å [cuboctahedron]", "Ni4": "11 Ni at 2.46 to 2.50 Å and 1 Ga at 2.51 Å [cuboctahedron]", "Ni6": "2 Ga at 2.46 and 2.48 Å, 2 Zn at 2.47 and 2.48 Å and 8 Ni (6 at 2.50 and 2 at 2.51 Å) [anticuboctahedron]", "Ni7": "10 Ni at 2.46 to 2.51 Å, 1 Ga at 2.50 Å and 1 Zn at 2.50 Å [cuboctahedron]", "Zn": "10 Ni at 2.47 to 2.51 Å and 2 Ga at 2.50 Å [anticuboctahedron]", "Ga": "10 Ni at 2.46 to 2.51 Å and 2 Zn at 2.50 Å [anticuboctahedron]"}, "lowest_mixture_of_other_formulas": [{"formula": "Ni", "share_of_atoms": 0.625}, {"formula": "Ni3Ga", "space_group": "Pm-3m", "share_of_atoms": 0.25, "formation_energy_eV_per_atom": -0.278, "structure_is_from": "the Materials Project"}, {"formula": "NiZn", "space_group": "P4/mmm", "share_of_atoms": 0.125, "formation_energy_eV_per_atom": -0.254, "structure_is_from": "the Materials Project"}], "energy_above_that_mixture_meV_per_atom": 48}, "notes_on_the_results": {"notes": ["The relaxed crystal is itself among the listed phases, one from Alexandria."]}, "run_times": {"relaxation_and_ground_state": ["The learned potential PET-OMat, first guess at the structure, which DFT may not use (16 atoms): 9 s on 4 vCPUs (AMD EPYC).", "r²SCAN single point, 2 runs (16 atoms): 47 s (256 k-points, light settings) and 63 s (48 k-points, spin-polarised) on 4 vCPUs (Intel Xeon).", "r²SCAN single point, 17 runs: from 19 s (16 atoms, 256 k-points, spin-polarised, light settings) to 11 min (32 atoms, 648 k-points, spin-polarised) on 16 vCPUs, summing to 27 min.", "r²SCAN relaxation, 5 runs: from 40 s (16 atoms, 256 k-points, 5 steps) to 9.2 min (32 atoms, 648 k-points, spin-polarised, 5 steps) on 16 vCPUs (Intel Xeon), summing to 20 min.", "r²SCAN single point with band energies (16 atoms, 1,296 k-points, bands at 219 k-points, spin-polarised): 5.8 min on 16 vCPUs (Intel Xeon).", "Together these used 14 vCPU-hours."]}}